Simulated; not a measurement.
{"formula": "Ti2ZnN", "space_group": "P6_3/mmc", "property": "electric field gradients and quadrupole couplings", "method": {"name": "r²SCAN", "program": "dft", "known_error": "In our tests on 74 crystals, 83 quadrupole couplings of various elements lay typically 10% from the measured ones, and within 25% four times in five, though small ones can be far off."}, "notes": ["The gradients are for atoms at rest. Vzz is the tensor's principal value of largest size. A coupling is the size of eQVzz/h, for the isotope's tabulated quadrupole moment Q (Stone, IAEA, INDC(NDS)-0833, 2021)."], "caution": "Some of these results are doubtful; see the notes after them.", "structure": {"cell": {"a": 3.005, "c": 13.302}, "sites": [["Ti", "4f", "1/3", "2/3", 0.5846], ["Zn", "2c", "1/3", "2/3", 0.25], ["N", "2a", 0, 0, 0]], "relaxed_in": "r²SCAN", "starting_structure": "a calculated one from the Open Quantum Materials Database"}, "values": {"sites": {"Ti": {"Vzz_1e21_V_per_m2": 2.02, "asymmetry": 0.0, "isotope": "49Ti", "quadrupole_coupling_size_MHz": 12.1, "highest_NQR_line_MHz": 2.58}, "Zn": {"Vzz_1e21_V_per_m2": -9.74, "asymmetry": 0.0, "isotope": "67Zn", "quadrupole_coupling_size_MHz": 28.7, "highest_NQR_line_MHz": 8.62}, "N": {"Vzz_1e21_V_per_m2": -0.08, "asymmetry": 0.0, "Vzz_axis": "along c", "isotope": "14N", "quadrupole_coupling_size_MHz": 0.039, "highest_NQR_line_MHz": 0.029}}}, "ground_state": {"method": "r²SCAN", "program": "dft", "energy_above_hull_meV_per_atom": 39, "magnetic_order": "none"}, "notes_on_the_results": {"notes": ["At N, a coarser mesh of k-points changes the gradient by 9%.", "By Löwdin's projections, N's p orbital along the axis of Vzz holds 1.43 electrons, and the two across it 1.42 each on average. These counts move charge from anions to cations, so they compare only between sites with like neighbours, and to about 0.03 electron. So small an imbalance says little about the gradient.", "At Ti and Zn, a coarser mesh of k-points may change the gradient by up to a quarter, or by 0.04 × 10²¹ V/m² where it is small.", "The remaining notes are on the crystal's structure and ground state.", "The crystal lies 39 meV per atom above another structure of this formula, one from the Materials Project in space group Cmcm."]}, "run_times": {"this_property": ["r²SCAN single point with electric field gradients (8 atoms, 5,103 k-points): 13 s on 16 vCPUs (Intel Xeon).", "r²SCAN single point with electric field gradients (8 atoms, 2,205 k-points): 9 s on 4 vCPUs (AMD EPYC).", "r²SCAN single point (8 atoms, 1,024 k-points): 10 s on 4 vCPUs (AMD EPYC).", "Together these used 4.7 vCPU-minutes."]}}